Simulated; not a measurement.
{"formula": "Zn3Fe3(AsO4)4", "space_group": "P2_1/c", "property": "magnetic ground state among collinear orders", "method": {"name": "r²SCAN+U (U = 2.5 eV on Fe)", "program": "dft", "known_error": "On oxides and halides with a U in our tests, it told rightly whether a magnet has a net moment or is an antiferromagnet in 158 of 184, missed measured ordered moments by 0.3 μB on average, and gave an order to 10 of 11 that really have none. Its competing phases and elements may have used any of our builds. Put on one zero, their energies agreed within 0.13 meV per atom in nine of ten, but about one magnetic run in fifty ended in another state."}, "notes": ["The moments are spins alone, and a site's is that within a sphere whose radius is about 0.4 of its atom's shortest bond.", "A label such as Fe1 counts that element's sites, in the structure's order.", "In our tests on oxides, the gap in r²SCAN with a U missed measured ones by 0.5 eV on average, and was about as often too wide as too narrow."], "caution": "Some of these results are doubtful; see the notes after them.", "structure": {"cell": {"a": 8.365, "b": 5.245, "c": 15.768, "beta": 109.29}, "sites": [["Zn", "2a", 0, 0, 0], ["Zn", "4e", 0.288, 0.0864, 0.277], ["Fe", "2d", 0.5, 0, 0.5], ["Fe", "4e", 0.2135, 0.5368, 0.377], ["As", "4e", 0.0351, -0.0003, 0.6454], ["As", "4e", 0.4164, 0.523, 0.606], ["O", "4e", 0.0022, 0.6839, 0.6234], ["O", "4e", 0.0869, 0.1776, 0.5717], ["O", "4e", 0.1523, 0.5982, 0.8412], ["O", "4e", 0.1874, 0.0662, 0.7461], ["O", "4e", 0.2501, 0.5906, 0.5139], ["O", "4e", 0.3874, 0.5861, 0.7028], ["O", "4e", 0.4261, 0.2378, 0.898], ["O", "4e", 0.5154, 0.2469, 0.5997]], "relaxed_in": "r²SCAN+U (U = 2.5 eV on Fe)", "starting_structure": "a calculated one from the Materials Project"}, "values": {"magnetic_order": "antiferromagnetic", "kind_of_order_is_decided_in_this_method": false, "net_moment_μB_per_formula_unit": 0.0, "site_moments_μB": {"Fe1": [3.43, -3.43], "Fe2": [3.41, -3.41], "O3": [0.04, -0.04]}, "list_of_orders": [{"order": "spins opposed in none of the Fe1–Fe2 pairs at 3.51 Å, all at 3.79 Å, all of the Fe2–Fe2 pairs at 5.09 Å, half at 5.12 Å and all at 6.09 Å", "energy_meV_per_magnetic_atom": -4.9}, {"order": "spins opposed in all of the Fe1–Fe2 pairs at 3.51 Å, all at 3.79 Å, none of the Fe2–Fe2 pairs at 5.09 Å, all at 5.12 Å and all at 6.09 Å", "energy_meV_per_magnetic_atom": -4.2}, {"order": "the ground state's order (spins opposed in all of the Fe1–Fe2 pairs at 3.51 Å, all at 3.79 Å, none of the Fe2–Fe2 pairs at 5.09 Å, all at 5.12 Å and none at 6.09 Å)", "energy_meV_per_magnetic_atom": -4.1}, {"order": "parallel spins", "energy_meV_per_magnetic_atom": 0}]}, "ground_state": {"method": "r²SCAN+U", "program": "dft", "energy_above_hull_meV_per_atom": 48}, "notes_on_the_results": {"notes": ["By their coarse meshes of k-points, the list's energies can be several meV off.", "The magnetic order is undecided, since the lowest states are too close to rank with confidence. One of them has a net moment of 4.0 μB per formula unit, and the values are for another. Spins are opposed in all of the Fe1–Fe2 pairs at 3.51 Å and in all at 3.79 Å. The spins form alternating (010) layers, 2.6 Å apart.", "No state is clearly lower than this one, of those found from 20 collinear starts. The list's distances and energies, per Fe, are from rougher runs with fewer k-points, on the structure relaxed from parallel spins. With the full k-points, and relaxed only where that promised a gain, this state lies 4.1 meV per Fe below parallel spins. Relaxing this order promised next to no gain, so its structure is the one to which the parallel start relaxed. The list leaves out further states, from −4.0 up.", "The electrons with a U may settle in several states, and this is the lowest that a search found in this cell."]}}